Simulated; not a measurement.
{"formula": "PbInI2Cl", "space_group": "Cmcm", "property": "orbital make-up of the electronic states", "method": {"name": "r²SCAN+rVV10, with Löwdin's projections of the states", "program": "our DFT code", "known_error": "In our tests on 61 crystals, our DFT code and VASP agreed within 0.05 eV on a centre and 1 point on a share nine times in ten, but another choice of orbitals often changes a share by 10 to 60% of itself, and typically moves a centre by 0.1 eV, or by 0.3 for an early metal's d and 0.7 for a metal's p."}, "notes": ["Our DFT code projects the states on free atoms' orbitals, made orthogonal by Löwdin's method, and our own script averages over energy, so counts and shares are approximate.", "A shell's centre is the mean energy of the middle 80% of its filled states, over all its element's atoms, and its marks are the means around their 10% and 90% points. Its count includes its share of the bonds, so a formally empty shell has one too.", "Energies are from the valence-band top, and states are counted down to −17 eV. A shell may have gaps between its marks, so its centre is a mean and needn't be a level. Weight in a distant band can pull a mark far out, and the centre too.", "The shares of the highest filled and the lowest empty state are means over any states that are degenerate with them. Those within 0.3 eV can differ, since a flatter band nearby can outweigh that state.", "The rest of the states lies in shells that aren't named, such as most elements' outer s, or in no orbital, as between the atoms.", "These states are calculated without spin–orbit coupling, which would split I 5p, In 5p and Pb 6p.", "The remaining notes are on the crystal's structure and ground state.", "Without spin–orbit coupling, the gap in r²SCAN+rVV10 of a halide of Tl or Pb is typically about 10% too narrow.", "With spin–orbit coupling a gap in r²SCAN+rVV10 is usually too narrow, so it needn't be nearer the real one than the gap without."], "values": {"filled_shells": {"Pb 6s": {"electrons_per_atom": 2.0, "centre_eV": -7.11, "lower_mark_eV": -8.8, "upper_mark_eV": -1.4}, "Pb 6p": {"electrons_per_atom": 1.5, "centre_eV": null, "lower_mark_eV": null, "upper_mark_eV": -1.6}, "In 5s": {"electrons_per_atom": 2.0, "centre_eV": -2.41, "lower_mark_eV": -4.4, "upper_mark_eV": -0.2}, "In 5p": {"electrons_per_atom": 0.9, "centre_eV": null, "lower_mark_eV": null, "upper_mark_eV": -1.3}, "I 5p": {"electrons_per_atom": 5.2, "centre_eV": -1.79, "lower_mark_eV": -3.5, "upper_mark_eV": -0.5}, "Cl 3p": {"electrons_per_atom": 5.5, "centre_eV": -2.94, "lower_mark_eV": -4.2, "upper_mark_eV": -1.6}}, "shares_within_0.3_eV_of_the_valence_band_top_percent": {"I 5p": 52, "In 5s": 37, "Cl 3p": 6, "Pb 6s": 2, "Pb 6p": 1, "In 5p": 1, "the rest": 1}, "shares_within_0.3_eV_of_the_conduction_band_bottom_percent": {"Pb 6p": 54, "In 5p": 26, "I 5p": 4, "Cl 3p": 2, "the rest": 14}, "shares_of_the_highest_filled_state_percent": {"I 5p": 56, "In 5s": 36, "Pb 6s": 4, "Cl 3p": 3, "the rest": 2}, "shares_of_the_lowest_empty_state_percent": {"Pb 6p": 51, "In 5p": 31, "Cl 3p": 2, "I 5p": 1, "the rest": 16}}, "structure": {"cell": {"a": 4.586, "b": 14.895, "c": 10.758}, "sites": [["Pb", "4a", 0, 0, 0], ["In", "4c", 0, 0.2804, 0.25], ["I", "8f", 0, 0.3557, 0.5611], ["Cl", "4c", 0, 0.9242, 0.25]], "relaxed_in": "r²SCAN+rVV10", "starting_structure": "a calculated one from the Alexandria database"}, "ground_state": {"method": "r²SCAN+rVV10", "program": "our DFT code", "energy_above_hull_meV_per_atom": 35, "magnetic_order": "none"}, "notes_on_the_results": {"notes": ["Part of Pb 6p lies far down, among the s bands, which pull its lower mark down to −12.6 eV, and can pull its centre too, which comes out at −3.85 eV, so neither is given as a value.", "Part of In 5p lies far down, among the s bands, which pull its lower mark down to −13.0 eV, and can pull its centre too, which comes out at −4.07 eV, so neither is given as a value."]}, "run_times": {"this_property": ["Our DFT code, r²SCAN+rVV10 single point with density of states (10 atoms, 108 k-points, 1,014-point k-mesh for the density of states): 58 s on 16 vCPUs (Intel Xeon)."]}}